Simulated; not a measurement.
{"title": "Selective deposition: the packing of a layer of SiMe₂(nOct)(NMe₂) [(dimethylamino)dimethyl(octyl)silane] on bare Mo(110)", "series": [{"series": "Selective deposition: a layer of SiMe₂(nOct)(NMe₂) [(dimethylamino)dimethyl(octyl)silane] on each surface", "what_changes": "the surface"}, {"series": "Selective deposition: a layer of each inhibitor on bare Mo(110)", "what_changes": "the inhibitor"}], "layer": "a layer of SiC₁₂H₂₈N from SiMe₂(nOct)(NMe₂), held by C–Mo and N–Mo bonds", "equation": "SiMe₂(nOct)(NMe₂) → SiC₁₂H₂₈N* + ½ H₂", "notation": "A star marks what is bound to the surface.", "method": {"slab": "The slab was cut from the bulk crystal, with 4 atomic layers. The lowest 2 are held at the bulk's places. Its pattern was then repeated in a wider cell. For this record DFT relaxed all but the 44 held atoms of the slab's 88 (Mo₈₈), in a periodic cell of 12.96 by 13.34 Å at 117° (1.54 nm²) that is 32.5 Å high.", "dft": "Plane-wave PAW DFT, with a cutoff of 510 eV (around which the plane waves fade out), a 2×2 mesh of k-points shifted from Γ by 0.5 and 0.5 of a step, Gaussian smearing of 0.2 eV and a dipole correction. Each gas is one molecule in a box, at the same cutoff. Structures were converged on r²SCAN+rVV10's own forces, nearly always to 0.04 eV/Å, and to 0.1 unless a doubt says otherwise, by our optimiser, in which a learned potential only chooses the next point. Each energy is then a single point with a search for lower electronic states, magnetic ones included. The values in optB88-vdW, rev-vdW-DF2 and RPBE are such single points on r²SCAN+rVV10's structures, and not those methods' own minima or saddles. RPBE has no dispersion term, so can put a state that dispersion binds, as it does a large adsorbed molecule, far too high.", "form": "Its form is the product of a first reaction on the clean face: scission of one of its C–H bonds. Our rule on r²SCAN+rVV10's rates picked it as the likeliest to last, of the forms that were calculated. The hydrogen that it leaves on the face is taken to go as H₂, with no barrier calculated. The fragment may well go on to lose more, which this layer leaves out.", "search": "Molecules were added one at a time, from 501 starts in all, which the potential PET-MAD (PET-MAD-S 1.6, learned from r²SCAN without spin), with D3(BJ) added, relaxed and ranked. The molecules could change their sites, and evenly spaced starts were tried too. The best were also annealed from 450 K with a second learned potential. At each listed coverage DFT took a few steps from the best few of each search, and relaxed the lowest. A lower packing may exist.", "lower_forms": "In r²SCAN+rVV10, a start from the packing of an inhibitor with other tails found the cell with 2 molecules 0.11 eV lower. DFT relaxed each such form, in which molecules or protons have moved, and perhaps some of the face's own atoms and bonds. The energies below are the lowest forms', but the structures, their other properties and the run times are the first search's."}, "known_errors": ["This method's transition states missed our check against measurements: r²SCAN+rVV10 put 18 of 19, mostly of small molecules on silicon and metals, lower against the gas than experiments do, and was off by 0.38 eV on average (76% of their mean size, or 3.7 decades in a rate at 250 °C), and rev-vdW-DF2 by 0.30 eV (59%). A second check judged r²SCAN+rVV10's mean errors by pass marks that we fixed beforehand. Its measurements are mostly of small molecules, and its desorptions mostly of weakly bound ones, near 200 K. The 55 free-energy barriers to desorption from metals were 22% off, mostly too high, which passes, but is no better than guessing one value for all (rev-vdW-DF2 was 30% off, mostly too low, and misses). Without Au and Ag r²SCAN+rVV10's error is 32%, which would miss. The 31 on bare oxides and graphite were 18% off, which passes (rev-vdW-DF2 was 29% off, and misses). The 20 prefactors of desorption were 1.5 decades off, mostly too high, which only just passes, but is no better than guessing one value for all. The 16 free-energy barriers to a first reaction on metals were 26% off, mostly too low, which misses (rev-vdW-DF2 was 26% off, mostly too low, and misses). The 14 free-energy barriers to a layer's decomposition on metals were 51% off, mostly too high, which misses, and is no better than guessing one value for all (rev-vdW-DF2 was 50% off, and misses). The worst was four times too high, in a perfect layer that left its fragments no free site, and 3 more layers gave no value. The 10 chances that a precursor reacts at a collision were 4.2 decades off, too high in 8, which misses, and is no better than guessing one value for all (rev-vdW-DF2 was 4.0 decades off, too high in 8, and misses). About half of those references are our estimates from the dose that saturates a face, whereas the calculation is for its best site. The 12 chances that H₂ or CH₄ reacts at a collision with a metal were 1.6 decades off, too high in 12, which passes (rev-vdW-DF2 was 1.0 decades off, too high in 10, and passes). The 43 full layers' densities were 27% off, which misses. On metals the outcome was right for 42 of 43 molecules that react on heating, and 18 of 27 that leave whole, which misses. Another 5 of its slowest cases hadn't ended. No rate was checked for a precursor of Mo, Ru or Hf, on a native oxide, or for any precursor on a layer.", "Of 30 random early layers that were searched again, twice as hard and from another seed, 28 (nine on conductors) were compared in r²SCAN+rVV10, as the other two had since been given another form. The full layer's count changed in 10 (36%), by one molecule in seven and by two in three, so its density is rough. At the same coverage the mean energy of adding moved by 0.05 eV on average (4% of its mean size), either way. The first molecule's moved by over 0.1 eV in five, and by 0.69 eV (32%) at most.", "Every molecule takes one form, that of the first on the clean face, and counts only if it lies about as close to the face as that. Later reactions, such as further bonds to the face or cross-links, are left out, as are the barriers to adding each molecule. The cell holds a whole number of molecules, so the density comes in steps of 0.65 per nm². A real layer has disorder and gaps that so small a cell can't show.", "Energies are electronic ones, extrapolated to no smearing, with no zero-point, thermal or entropy terms and no spin–orbit coupling. They hold for this slab and coverage, and the slab's size wasn't varied for this case.", "These are calculated steps on ideal slabs, and no forecast of whether or where a film grows, even where the methods agree. A rule that we built on such steps called 22 of 50 published cases of selective deposition rightly (44%), where always saying “no selectivity” gets 25."], "coverages": {"about": "An energy of adding is the equation's, for each molecule that was added since the row before, and is negative where that is favourable. Heights are those of each molecule's top atom above the clean face's four highest heavy atoms. The hidden share and the widest opening (a circle's diameter) are of the molecules' van der Waals spheres, seen from straight above. The spacing is the mean distance to the nearest molecule's foot. Charges are Bader's, for each molecule's largest fragment. All but the energies are r²SCAN+rVV10's.", "in_order": [{"molecules": 0, "per_nm2": 0.0, "dipole_e_Å": 0.1, "work_function_eV": 4.76}, {"molecules": 1, "per_nm2": 0.7, "energy_of_adding_eV": {"r²SCAN+rVV10": -2.34, "rev-vdW-DF2": -2.08, "optB88-vdW": -2.17, "RPBE": 0.78}, "bonds_to_the_face": {"Si–Mo": {"for_each_molecule": 1.0, "mean_Å": 3.15}, "C–Mo": {"for_each_molecule": 3.0, "mean_Å": 2.39}, "N–Mo": {"for_each_molecule": 1.0, "mean_Å": 2.39}}, "heights_Å": [5.5], "spacing_Å": 13.0, "hidden_share": 0.52, "widest_opening_Å": 6.3, "charge_e": -0.77, "dipole_e_Å": 1.1, "work_function_eV": 3.58}, {"molecules": 2, "per_nm2": 1.3, "bonds_to_the_face": {"Si–Mo": {"for_each_molecule": 1.0, "mean_Å": 3.06}, "C–Mo": {"for_each_molecule": 3.0, "mean_Å": 2.41}, "N–Mo": {"for_each_molecule": 1.0, "mean_Å": 2.49}}, "heights_Å": [5.9, 5.9], "spacing_Å": 6.9, "hidden_share": 0.95, "widest_opening_Å": 1.2, "charge_e": -0.75, "dipole_e_Å": 1.49, "work_function_eV": 3.12}, {"molecules": 3, "per_nm2": 2.0, "bonds_to_the_face": {"C–Mo": {"for_each_molecule": 2.3, "mean_Å": 2.39}, "N–Mo": {"for_each_molecule": 1.0, "mean_Å": 2.45}}, "heights_Å": [8.2, 9.5, 10.8], "spacing_Å": 5.9, "hidden_share": 0.99, "widest_opening_Å": 0.6, "charge_e": -0.67, "dipole_e_Å": 1.74, "work_function_eV": 2.83}, {"molecules": 4, "per_nm2": 2.6, "is": "the full layer", "bonds_to_the_face": {"C–Mo": {"for_each_molecule": 3.0, "mean_Å": 2.4}, "Si–Mo": {"for_each_molecule": 0.5, "mean_Å": 3.15}, "N–Mo": {"for_each_molecule": 0.5, "mean_Å": 2.42}}, "heights_Å": [9.5, 10.4, 10.6, 11.1], "spacing_Å": 5.1, "hidden_share": 1.0, "widest_opening_Å": 0.0, "charge_e": -0.71, "dipole_e_Å": 1.96, "work_function_eV": 2.56}, {"molecules": 5, "per_nm2": 3.3, "is": "one more than the full layer", "bonds_to_the_face": {"C–Mo": {"for_each_molecule": 2.0, "mean_Å": 2.44}, "N–Mo": {"for_each_molecule": 0.4, "mean_Å": 2.34}}, "heights_Å": [12.0, 12.1, 12.4, 12.8, 13.3], "spacing_Å": 4.1, "hidden_share": 1.0, "widest_opening_Å": 0.1, "charge_e": -0.64, "dipole_e_Å": 1.69, "work_function_eV": 2.86}]}, "full_layer": {"criterion": "By our own criterion the layer is full once further molecules would each gain over 1.7 eV less than the first, on average. That is, roughly and within bounds of our own, how much more weakly a molecule could bind and still be taken up and stay at 200 °C.", "molecules": 4, "per_nm2": 2.6, "count_by_each_method_among_the_listed_coverages": {"r²SCAN+rVV10": 4, "rev-vdW-DF2": 4, "optB88-vdW": 4, "RPBE": 3}}, "values": [{"quantity": "the energy of adding the first molecule", "eV": {"r²SCAN+rVV10": -2.34, "rev-vdW-DF2": -2.08, "optB88-vdW": -2.17, "RPBE": 0.78}, "agreement": "The slab's 3 methods with dispersion agree on the sign, and span 0.26 eV, or 11% of r²SCAN+rVV10's value. RPBE, without dispersion, has the opposite sign to r²SCAN+rVV10."}, {"quantity": "the mean energy of adding a molecule, up to the full layer", "eV": {"r²SCAN+rVV10": -1.48, "rev-vdW-DF2": -1.26, "optB88-vdW": -1.5, "RPBE": 1.72}, "agreement": "The slab's 3 methods with dispersion agree on the sign, and span 0.24 eV, or 16% of r²SCAN+rVV10's value. RPBE, without dispersion, has the opposite sign to r²SCAN+rVV10."}], "notes": ["On a 3×3 mesh of k-points, r²SCAN+rVV10 moves the first molecule's energy by -0.01 eV (1%).", "On a 3×3 mesh of k-points, r²SCAN+rVV10 moves the full layer's mean energy by -0.01 eV (1%)."], "structure": {"about": "The full layer as r²SCAN+rVV10 relaxed it, in Å, without the hydrogens on carbon. The vacuum lies along +z.", "cell_in_the_plane": [[12.96, 0.0], [-6.1, 11.86]], "molecules": ["Si 2.51 6.43 15.85; C 1.76 7.39 17.29; C 2.68 7.48 14.33; C 6.41 11.60 21.26; C 6.67 10.11 21.09; C 5.64 9.43 20.21; C 5.94 7.96 19.96; C 4.88 7.26 19.12; C 5.21 5.81 18.81; C 4.21 5.13 17.87; C 4.15 5.77 16.46; C 2.05 3.82 15.66; N 1.38 5.10 15.43; C 0.11 5.09 16.17", "Si -0.56 12.01 15.60; C -1.91 13.25 15.92; C 0.76 12.35 14.32; C 5.70 16.64 22.43; C 4.96 15.34 22.16; C 3.91 15.47 21.07; C 3.20 14.16 20.75; C 2.19 14.31 19.62; C 1.63 12.99 19.12; C 0.76 13.15 17.87; C 0.25 11.82 17.31; C -0.32 9.36 15.76; N -1.18 10.37 15.14; C -2.55 10.15 15.63", "Si 9.00 6.10 15.64; C 7.63 7.31 15.99; C 10.29 6.44 14.34; C 15.43 10.66 22.35; C 14.70 9.36 22.06; C 13.58 9.53 21.04; C 12.83 8.24 20.74; C 11.79 8.40 19.64; C 11.17 7.08 19.17; C 10.34 7.23 17.90; C 9.81 5.91 17.35; C 9.23 3.44 15.77; N 8.37 4.47 15.16; C 7.01 4.26 15.66", "Si 5.86 12.33 15.93; C 4.93 13.27 17.27; C 6.13 13.35 14.39; C 13.14 14.85 22.96; C 12.46 13.66 22.30; C 11.43 14.08 21.25; C 10.76 12.91 20.54; C 9.69 13.37 19.56; C 9.06 12.25 18.74; C 8.04 12.78 17.74; C 7.38 11.71 16.87; C 5.54 9.69 15.63; N 4.81 10.95 15.46; C 3.53 10.86 16.17"], "atoms_of_the_face_that_they_are_bonded_to": "Mo 3.83 8.64 12.59; Mo 3.40 5.99 12.65; Mo 8.03 1.65 12.63; Mo 1.50 10.80 12.56; Mo 1.12 8.04 12.55; Mo 5.39 1.05 12.60; Mo -1.20 10.20 12.73; Mo -1.51 7.58 12.62; Mo -1.93 4.87 12.57; Mo 8.82 6.99 12.61; Mo 8.33 4.27 12.74; Mo 0.40 2.70 12.62; Mo -0.03 0.05 12.67; Mo 10.66 2.10 12.57"}, "run_times": ["search for a layer's packing with the learned potential PET-MAD and D3(BJ), 5 runs (130 to 298 atoms): 555 to 2,505 s each on 32 vCPUs (AMD EPYC).", "r²SCAN+rVV10 relaxation, with the learned potential PET-MAD choosing the steps, 3 runs (88 to 214 atoms): 88 to 1,023 s each on 16 vCPUs (AMD EPYC, Intel Xeon).", "r²SCAN+rVV10 single point, with a search for lower electronic states, 8 runs (88 to 298 atoms): 1,205 to 3,684 s each on 16 vCPUs (AMD EPYC, Intel Xeon).", "anneals by molecular dynamics, and relaxations with a learned potential, and not DFT, 5 runs (130 to 298 atoms): 149 to 273 s each on one shared H100.", "r²SCAN+rVV10 start of a relaxation, with the learned potential PET-MAD choosing the steps, 25 runs (130 to 298 atoms): 208 to 2,262 s each on 16 vCPUs (AMD EPYC, Intel Xeon).", "r²SCAN+rVV10 relaxation of a molecule in the DFT code, with the learned potential PET-MAD choosing the steps (43 atoms): 110 s on 16 vCPUs (Intel Xeon).", "r²SCAN+rVV10 single point of a molecule in the DFT code, with a search for lower electronic states (43 atoms): 427 s on 16 vCPUs (Intel Xeon).", "r²SCAN+rVV10 relaxation of a molecule in the DFT code, with the learned potential PET-MAD choosing the steps (2 atoms): 13 s on 8 vCPUs (AMD EPYC).", "r²SCAN+rVV10 single point of a molecule in the DFT code, with a search for lower electronic states (2 atoms): 14 s on 8 vCPUs (AMD EPYC).", "search for a layer's weakest molecule with the learned potential PET-MAD and D3(BJ) (256 atoms): 144 s on 16 vCPUs (Intel Xeon).", "rev-vdW-DF2 single point, with a search for lower electronic states, 7 runs (88 to 298 atoms): 879 to 2,306 s each on 16 vCPUs (AMD EPYC, Intel Xeon).", "optB88-vdW single point, with a search for lower electronic states, 7 runs (88 to 298 atoms): 838 to 2,305 s each on 16 vCPUs (AMD EPYC, Intel Xeon).", "RPBE single point, with a search for lower electronic states, 7 runs (88 to 298 atoms): 515 to 2,042 s each on 16 vCPUs (AMD EPYC, Intel Xeon).", "rev-vdW-DF2 single point of a molecule in the DFT code, with a search for lower electronic states (43 atoms): 35 s on 16 vCPUs (AMD EPYC).", "optB88-vdW single point of a molecule in the DFT code, with a search for lower electronic states (43 atoms): 96 s on 16 vCPUs (Intel Xeon).", "RPBE single point of a molecule in the DFT code, with a search for lower electronic states (43 atoms): 38 s on 16 vCPUs (Intel Xeon).", "rev-vdW-DF2 single point of a molecule in the DFT code, with a search for lower electronic states (2 atoms): 14 s on 8 vCPUs (AMD EPYC).", "optB88-vdW single point of a molecule in the DFT code, with a search for lower electronic states (2 atoms): 14 s on 8 vCPUs (AMD EPYC).", "RPBE single point of a molecule in the DFT code, with a search for lower electronic states (2 atoms): 7 s on 8 vCPUs (AMD EPYC).", "r²SCAN+rVV10 single point, with a search for lower electronic states, 3 runs (88 to 256 atoms): 943 to 2,198 s each on 32 vCPUs (Intel Xeon)."]}